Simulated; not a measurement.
{"reaction": "InH2(tBu) → InH2 + tBu", "what": "Loss of tBu from (tert-butyl)dihydridoindium as a radical, in the gas", "ligands": {"tBu": "tert-butyl"}, "about": "Each species is calculated as one uncharged molecule in vacuum, in its lowest form found, whatever its form in a real solid, liquid or vapour. Molecules are chosen to fill series, and some have never been made.", "series": ["Loss of tBu from MH2(tBu) as a radical, in the gas", "Loss of X from InH2X as a radical, in the gas", "Loss of tBu from In(tBu)Z2 as a radical, in the gas"], "method": {"program": "The DFT code, in Gaussian basis sets, with all electrons and scalar relativity (X2C).", "structures": "Shapes, conformers and spins were searched with the learned potential OrbMol-v2. The lowest few of each spin were then relaxed in PBE0-D3(BJ), which also gave the harmonic vibrations. That used x2c-TZVPPall on C and H, and the energies' basis on other atoms.", "energies": "Single points on those structures, each with a search for lower electronic states, in x2c-TZVPPall (quadruple zeta from K on) with added diffuse functions, and with no counterpoise correction. Open shells are unrestricted, and so is a singlet where that lowers it. Each species has the spin that is lowest in ωB97M-V, which is the main method. ωB97M(2) is a double hybrid.", "CCSD(T)": "On restricted Hartree–Fock orbitals, in x2c-TZVPPall, plus MP2's change on going to x2c-QZVPPall with added diffuse functions. Hf to Hg instead have cc-pwCVTZ-PP and cc-pwCVQZ-PP, with core potentials. The valence is correlated, with any shells just under it, and the rest is frozen. It isn't extrapolated to a complete basis.", "thermal_terms": "An ideal gas at 1 bar, of rigid rotors with PBE0-D3(BJ)'s unscaled harmonic vibrations. The entropy of modes under about 100 cm⁻¹ is damped by Grimme's formula. Only one conformer counts, so entropies and free energies of floppy molecules are rough. All the methods share these terms, and the spin–orbit shift.", "charges_and_bond_orders": "Intrinsic charges and spin populations come from the DFT code's own form of intrinsic atomic orbitals, and bond orders are Wiberg–Mayer indices in similar orbitals.", "spin_orbit_coupling": "Its shift is that of self-consistent two-component PBE0, in a triple-zeta basis with spin–orbit core potentials on heavy atoms. A light degenerate radical has its first-order lowering instead, and a free F, Cl or Br atom has its hydride's shift plus that lowering (an atom's from the DFT code's built-in PBE atom)."}, "check_against_measurements": "This reaction counts as unchecked, as the check had too few cases like it. On 36 measured main-group bond enthalpies (nearly all to H, halogens or alkyls, and none of them to Ga or In), ωB97M-V is off by a mean of 10 kJ/mol (3.1%), and passes the marks that were set beforehand.", "check_of_the_search": "Of 139 random reactions that were searched again, with 2.5 times the effort and other random starts, 0 of 263 species and 2 of 32 saddles came out over 4 kJ/mol lower. The largest fall in a barrier was 41 kJ/mol (13%). The reaction enthalpies moved by a mean of 0.1 kJ/mol (0.04%). That leaves out 1 whose repeat hadn't ended.", "products_less_reactants": {"enthalpy_at_298_K_kJ_per_mol": {"ωB97M-V": 217.6, "PBE0-D3(BJ)": 200.2, "r²SCAN-D4": 185.1, "ωB97M(2)": 224.3, "CCSD(T)": 224.8}, "agreement": "The 5 values agree on its sign. They span 40 kJ/mol, or 18% of ωB97M-V's.", "its_parts_kJ_per_mol": {"ωB97M-V electronic energy": 229.2, "spin–orbit shift": 0.0, "PBE0-D3(BJ) zero-point energy": -15.2, "heating to 298 K": 3.6}, "PBE0-D3(BJ)_entropy_at_298_K_J_per_mol_K": 164, "ωB97M-V_Gibbs_energy_at_1_bar_kJ_per_mol": {"298 K": 169, "500 K": 135, "700 K": 103}, "D3(BJ)_dispersion's_part_of_PBE0's_value_kJ_per_mol": 11.1}, "the_broken_bond_in_PBE0-D3(BJ)": {"ligand": "tBu", "distances_Å": {"In–C": 2.194}, "bond_order": 0.8, "relaxed_force_constant_N_per_m": 167, "ligand's_intrinsic_charge_e": -0.26, "ligand's_Bader_charge_e": -0.36, "electronic_energy_to_part_the_unrelaxed_fragments_kJ_per_mol": 248, "their_relaxation_afterwards_kJ_per_mol": {"the rest": -1, "the ligand": -36}}, "ceilings_on_the_rate": {"method": "A rough ceiling, as no path was searched: the equilibrium constant, times the rate at which the two products would rejoin if every collision of hard spheres 5 Å across did so, and at most kT/h. A barrier to rejoining, a change of spin or the need to line up makes the real rate lower, perhaps by powers of ten. It's the forward rate alone, in the high-pressure limit, so a small molecule at a reactor's pressure can be far slower, and a surface far faster. The rates aren't checked against measurements, and an error of 10 kJ/mol changes one 8-fold at 300 °C. The methods share their entropies, whose error can be tenfold too, and isn't in the spread.", "200 °C": {"log10_of_the_rate_per_s": {"ωB97M-V": -5.6, "PBE0-D3(BJ)": -3.7, "r²SCAN-D4": -2.0, "ωB97M(2)": -6.4, "CCSD(T)": -6.4}, "spread_across_methods_in_powers_of_ten": 4.4, "in_ωB97M-V": {"set_by": "the products' parting", "ΔH_kJ_per_mol": 216, "log10_of_the_prefactor_of_exp(−ΔH/RT)_per_s": 18.2}}, "300 °C": {"log10_of_the_rate_per_s": {"ωB97M-V": -1.5, "PBE0-D3(BJ)": 0.1, "r²SCAN-D4": 1.5, "ωB97M(2)": -2.1, "CCSD(T)": -2.1}, "spread_across_methods_in_powers_of_ten": 3.6, "in_ωB97M-V": {"set_by": "the products' parting", "ΔH_kJ_per_mol": 215, "log10_of_the_prefactor_of_exp(−ΔH/RT)_per_s": 18.1}}, "400 °C": {"log10_of_the_rate_per_s": {"ωB97M-V": 1.4, "PBE0-D3(BJ)": 2.8, "r²SCAN-D4": 3.9, "ωB97M(2)": 0.9, "CCSD(T)": 0.9}, "spread_across_methods_in_powers_of_ten": 3.1, "in_ωB97M-V": {"set_by": "the products' parting", "ΔH_kJ_per_mol": 214, "log10_of_the_prefactor_of_exp(−ΔH/RT)_per_s": 18.0}}}, "species": [{"species": "InH2(tBu)", "name": "(tert-butyl)dihydridoindium", "formula": "C4H11In", "spin": "singlet", "starts_relaxed": {"by the learned potential": 24, "by DFT, until clearly higher": 1}, "in_PBE0-D3(BJ)": {"bonds_to_the_centre": [{"ligand": "H", "count": 2, "distances_Å": {"In–H": 1.736}, "bond_order": 0.92, "relaxed_force_constant_N_per_m": 179, "ligand's_intrinsic_charge_e": -0.18}, {"ligand": "tBu", "count": 1, "distances_Å": {"In–C": 2.194}, "bond_order": 0.8, "relaxed_force_constant_N_per_m": 167, "ligand's_intrinsic_charge_e": -0.26}], "angles_degrees": {"C–In–H": [119, 121], "H–In–H": [120]}, "centre's_charge_e": {"intrinsic": 0.63, "Bader": 1.12}, "dipole_moment_D": 0.74, "highest_filled_level_eV": -6.58, "orbital_gap_eV": 4.99, "zero_point_energy_kJ_per_mol": 344.6, "entropy_at_298_K_J_per_mol_K": 383, "strongest_harmonic_infrared_bands_[cm⁻¹,km/mol]": [[498, 118], [593, 240], [1768, 558], [2990, 192], [3065, 44]], "atoms_Å": "In 0.000 0.000 0.000; H -0.880 -0.959 -1.148; H 0.182 -0.566 1.632; C 2.429 1.646 -0.730; C 0.932 1.899 -0.585; C 0.367 2.394 -1.907; C 0.700 2.940 0.502; H 2.942 2.578 -1.008; H 2.884 1.296 0.201; H 2.655 0.915 -1.513; H 0.862 3.329 -2.206; H 0.517 1.674 -2.715; H -0.704 2.602 -1.846; H 1.093 2.621 1.470; H -0.361 3.174 0.632; H 1.204 3.881 0.237"}}, {"species": "InH2", "name": "indium dihydride", "formula": "H2In", "spin": "doublet", "⟨S²⟩_in_ωB97M-V": 0.753, "starts_relaxed": {"by the learned potential": 8, "by DFT, until clearly higher": 3}, "in_PBE0-D3(BJ)": {"bonds_to_the_centre": [{"ligand": "H", "count": 2, "distances_Å": {"In–H": 1.758}, "bond_order": 0.94, "relaxed_force_constant_N_per_m": 160, "ligand's_intrinsic_charge_e": -0.17}], "angles_degrees": {"H–In–H": [121]}, "centre's_charge_e": {"intrinsic": 0.35, "Bader": 0.72}, "centre's_intrinsic_spin_population": 0.8, "dipole_moment_D": 0.42, "highest_filled_level_eV": -5.42, "orbital_gap_eV": 2.86, "zero_point_energy_kJ_per_mol": 23.4, "entropy_at_298_K_J_per_mol_K": 234, "strongest_harmonic_infrared_bands_[cm⁻¹,km/mol]": [[605, 144], [1625, 130], [1686, 473]], "atoms_Å": "In 0.000 0.000 0.000; H 0.752 0.451 -1.524; H 0.871 -0.969 1.181"}}, {"species": "tBu", "name": "tert-butyl radical", "formula": "C4H9", "smiles": "C[C](C)C", "spin": "doublet", "⟨S²⟩_in_ωB97M-V": 0.754}], "run_times": ["search over shapes, conformers and spins, with the learned potential OrbMol-v2, 3 runs (3 to 16 atoms): 9 to 46 s each on 4 vCPUs (AMD EPYC).", "PBE0-D3(BJ) relaxations and vibrations, in the DFT code (16 atoms): 108 s on 8 vCPUs (AMD EPYC).", "single points in four functionals, with PBE0's charges and bond orders, in the DFT code (16 atoms): 98 s on 8 vCPUs (AMD EPYC).", "PBE0-D3(BJ) relaxations and vibrations, in the DFT code, 2 runs (3 to 13 atoms): 42 to 54 s each on 4 vCPUs (AMD EPYC).", "single points in four functionals, with PBE0's charges and bond orders, in the DFT code, 2 runs (3 to 13 atoms): 19 to 39 s each on 4 vCPUs (AMD EPYC).", "PBE0 single points without and with spin–orbit coupling, in the DFT code, 3 runs (3 to 16 atoms): 9 to 26 s each on 4 vCPUs (AMD EPYC).", "CCSD(T) in a triple-zeta basis, and MP2 in a quadruple-zeta one, in the DFT code (16 atoms): 100 s on 16 vCPUs (AMD EPYC).", "CCSD(T) in a triple-zeta basis, and MP2 in a quadruple-zeta one, in the DFT code (3 atoms): 17 s on 4 vCPUs (AMD EPYC).", "CCSD(T) in a triple-zeta basis, and MP2 in a quadruple-zeta one, in the DFT code (13 atoms): 83 s on 8 vCPUs (AMD EPYC).", "PBE0-D3(BJ) single points of the two unrelaxed fragments, in the DFT code (3 atoms): 7 s on 4 vCPUs (AMD EPYC)."]}